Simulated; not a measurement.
{"material": "amorphous ZrO₂", "defect": "Co in place of Zr", "method": "These results are calculated by density functional theory, in the hybrid HSE06 unless a key names another functional. The film is modelled by 6 periodic cells, with no surface, which were chosen from 12 for a low energy and a wide gap. First the learned potential PET-MAD-S 1.6 quenched them from the melt at about 70 K/ps, with springs to keep hot anions from pairing. r²SCAN then aged each by keeping whichever of over 100 local disturbances lowered it, and r²SCAN+rVV10 relaxed it to zero stress. Plain r²SCAN then relaxed its atoms once more. Each site is a random Zr atom of a cell. The film only relaxes about the defect, and isn't melted or annealed with it, so an impurity that was there during growth may be bonded otherwise. Our plane-wave PAW DFT code relaxed each charge at fixed volume and spin, first in r²SCAN (500 eV) from distorted starts and from the neighbouring charges' structures, and then in HSE06 (450 eV) from the best of those, at Γ. Spin–orbit coupling and zero-point motion are left out. Charged cells have Kumagai and Oba's correction, and vertical levels that of Gake et al., both in our own code, with the film's dielectric constants from perturbation theory in r²SCAN, at Γ in one to three of its cells.", "known_error": "In our tests, mostly on vacancies, H and main-group guests in oxides and nitrides, a site's thermodynamic level in HSE06 moved by 0.05 eV in VASP at the same structures (root mean square), by 0.2 in a cell four times as large, and by 0.2 with 60% more starts, which moved a mean of six sites by 0.1. Most hardly moved, and a few by 1 eV or more. Those starts moved HSE06's vertical levels by 0.4 eV, and formation energies in both HSE06 and r²SCAN by 0.2, apart from two sites in Si₃N₄. Where we compared them, HSE06's gaps of such cells lay from about 1.5 eV under measured ones (SiO₂ and AlN) to about 1 over (Nb₂O₅), so whether a level near an edge is in a real film's gap isn't settled.", "check_against_measurements": "In HSE06, eleven vertical levels in amorphous oxides were 0.9 eV from measured absorption, photoemission and detrapping energies (root mean square), which misses our bar of 0.6, though an absorption also has the attraction that these leave out. The error in a change was 1.2 eV, against 2.1 for predicting none. HSE06's thermodynamic levels in two silicate glasses failed against redox potentials in melts: under 80% of pairs were in order, and changes were worse than predicting none. A melt compensates each charge and these cells don't, and the errors follow the defect's charge, by about 1 eV for each unit.", "definitions": "A level is the Fermi level at which two relaxed charges are equal in energy, whatever barrier lies between them. A vertical level keeps the atoms of its first charge, and has no attraction between electron and hole. Each method's edges are its own highest filled and lowest empty levels of the same cell with nothing added. They can be tail states, and they and the film's own traps can lie on the miscoordinated atoms that a fast quench leaves. U is the level at which a charge gains an electron less that at which it loses one. It is given only at sites where every carrier is on or beside the defect, and the spin on the Co changes in both steps with no bond between anions made or broken, so its mean needn't be the difference of the mean levels. A carrier counts as spread if under about half of it lies in a sphere of 15 atoms' volume. So small a cell can't hold a shallow, hydrogen-like state. A state with no unpaired electron is spin-restricted. Each method has its own state of each charge, which is the lowest that it found, except that one with a spread carrier has to be 0.7 eV lower to count, and one with a carrier trapped elsewhere 0.5 eV. Charges that weren't tried can be lower, as the film itself can trap further carriers. A bond is any contact within 0.45 Å of the covalent radii's sum that no third atom bridges at over 80°. Formation energies have the Fermi level at the method's own valence edge, and exchange atoms with fcc Co and ω-Zr. They leave out what the glass itself gained, where undoing the defect shows a gain. If the Co held all the change, its formal valence would be the charge plus 4. An atom's spin or share is that in its Voronoi cell.", "charges_tried": ["+1", "0", "−1", "−2", "−3"], "site": "1 of 6", "place_angstrom": [5.27, 7.92, 9.79], "bonds_of_the_Zr_that_was_there_in_r2scan": "O at 2.01, O at 2.03, O at 2.07, O at 2.08, O at 2.17, O at 2.20 Å", "the_host_cells_atoms_by_number_of_bonds_in_r2scan": {"O": {"2": 1, "3": 48, "4": 23}, "Zr": {"5": 1, "6": 12, "7": 23}}, "structure_before_relaxing_made_from_the_r2scan_host": {"lattice_angstrom": [[10.781, -0.243, 0.271], [-0.239, 11.402, 0.036], [0.272, 0.034, 10.858]], "positions_angstrom": {"O1": [11.08, 0.84, 10.55], "O2": [0.97, 1.37, 7.25], "O3": [10.12, 6.13, 8.56], "O4": [5.57, 4.63, 1.1], "O5": [1.54, 9.35, 1.35], "O6": [9.0, 8.12, 9.72], "O7": [5.75, 11.24, 7.45], "O8": [2.54, 5.81, 5.42], "O9": [9.94, 6.13, 0.72], "O10": [10.01, 3.56, 1.99], "O11": [0.52, 10.02, 9.43], "O12": [8.1, 4.27, 5.64], "O13": [11.04, 8.69, 3.85], "O14": [5.45, 4.95, 3.89], "O15": [10.36, 9.97, 7.36], "O16": [4.99, 7.62, 0.93], "O17": [-0.52, 7.84, 6.15], "O18": [5.62, 1.86, 1.36], "O19": [8.41, 4.07, 10.84], "O20": [6.07, 11.73, 3.92], "O21": [2.15, 5.17, 8.2], "O22": [10.06, 2.67, 4.63], "O23": [7.68, 6.67, 6.72], "O24": [0.89, 3.88, 10.21], "O25": [4.41, 1.62, 6.08], "O26": [2.54, 5.73, 0.32], "O27": [3.29, 10.88, 4.7], "O28": [9.12, -0.2, 4.6], "O29": [1.23, 0.35, 2.14], "O30": [2.76, -0.11, 10.47], "O31": [3.28, 3.02, 0.6], "O32": [5.83, 7.79, 3.59], "O33": [5.27, 1.02, 9.83], "O34": [-0.43, 5.56, 4.37], "O35": [0.93, 6.89, 2.11], "O36": [8.14, 5.87, 2.97], "O37": [4.39, 6.22, 8.71], "O38": [1.71, 8.08, 8.19], "O39": [9.53, 9.22, 1.45], "O40": [6.79, 6.54, 9.44], "O41": [3.18, 8.34, 5.77], "O42": [7.19, 1.91, 5.92], "O43": [7.02, 2.24, 8.62], "O44": [8.09, 4.61, 8.17], "O45": [1.83, 4.36, 2.76], "O46": [7.95, 9.43, 6.35], "O47": [5.34, 3.95, 9.29], "O48": [3.11, 2.7, 8.68], "O49": [8.62, 0.52, 7.54], "O50": [9.14, 12.41, 2.06], "O51": [3.34, 8.42, 10.37], "O52": [5.46, 3.86, 6.73], "O53": [7.6, 7.27, 0.99], "O54": [1.35, 13.51, 4.16], "O55": [4.26, 8.84, 8.1], "O56": [7.71, 1.47, 0.09], "O57": [8.6, 8.17, 4.15], "O58": [2.2, 3.26, 6.22], "O59": [4.01, -0.4, 2.04], "O60": [6.9, -1.09, 1.78], "O61": [2.76, 11.06, 7.49], "O62": [4.19, 2.66, 3.62], "O63": [8.66, 10.75, 9.94], "O64": [9.89, 2.33, 8.91], "O65": [3.8, 6.16, 2.57], "O66": [6.35, 9.64, 9.93], "O67": [5.17, 6.74, 6.21], "O68": [7.3, 2.79, 3.3], "O69": [0.91, -0.24, 4.74], "O70": [3.38, 8.62, 3.16], "O71": [10.54, 3.9, 6.92], "O72": [5.75, 9.67, 5.21], "Zr73": [6.19, 6.28, 2.16], "Zr74": [4.95, 2.17, 7.93], "Zr75": [7.76, 9.18, 0.33], "Zr76": [7.16, 0.15, 9.12], "Zr77": [3.02, 6.83, 7.28], "Zr78": [8.75, 6.02, 10.06], "Zr79": [9.77, 7.43, 2.54], "Zr80": [0.27, 10.77, 0.55], "Zr81": [10.62, 0.96, 3.77], "Zr82": [2.57, 9.82, 9.11], "Zr83": [2.13, -1.22, 3.24], "Zr84": [5.73, 3.05, 4.8], "Zr85": [5.13, 9.99, 3.16], "Zr86": [10.4, 0.12, 8.64], "Zr87": [6.22, 5.5, 7.68], "Zr88": [3.86, 4.08, 2.33], "Zr89": [1.07, 3.33, 8.03], "Zr90": [9.64, 2.4, 0.26], "Zr91": [7.38, -0.11, 5.74], "Zr92": [3.96, 6.89, 4.46], "Zr93": [7.01, 7.96, 5.35], "Zr94": [8.51, 2.8, 7.26], "Zr95": [2.76, 7.63, 1.37], "Zr96": [10.51, 8.19, 8.39], "Zr97": [3.4, 4.5, 9.7], "Zr98": [1.14, 4.1, 4.72], "Zr99": [0.68, 5.1, 1.08], "Zr100": [4.07, 1.07, 11.47], "Zr101": [4.12, 10.05, 6.43], "Zr102": [8.82, 4.11, 3.72], "Zr103": [6.63, 3.13, 10.69], "Zr104": [2.4, 1.22, 5.74], "Zr105": [7.3, 1.0, 2.21], "Zr106": [9.49, 5.68, 6.56], "Zr107": [9.9, 9.42, 5.4], "Co108": [5.27, 7.92, 9.79]}}, "gap_in_hse06_ev": 5.28, "gap_in_r2scan_ev": 4.11, "levels": [{"charges": "+1/0", "above_valence_edge_in_hse06_ev": 1.38, "below_conduction_edge_in_hse06_ev": 3.9, "above_valence_edge_in_r2scan_ev": 0.29, "notes_on_hse06": ["Here the spin changes on the atoms beside the Co, and hardly on the Co itself."]}, {"charges": "0/−1", "above_valence_edge_in_hse06_ev": 1.29, "below_conduction_edge_in_hse06_ev": 3.99, "above_valence_edge_in_r2scan_ev": 0.76, "notes_on_hse06": ["Here the spin changes on the atoms beside the Co, and hardly on the Co itself."]}, {"charges": "−1/−2", "above_valence_edge_in_hse06_ev": 1.87, "below_conduction_edge_in_hse06_ev": 3.41, "above_valence_edge_in_r2scan_ev": 1.52}, {"charges": "−2/−3", "above_valence_edge_in_hse06_ev": 4.95, "below_conduction_edge_in_hse06_ev": 0.33, "above_valence_edge_in_r2scan_ev": 3.75}, {"charges": "+1/−1", "above_valence_edge_in_hse06_ev": 1.34, "below_conduction_edge_in_hse06_ev": 3.94, "above_valence_edge_in_r2scan_ev": 0.53}], "vertical_levels": [{"from_charge": "+1", "to_charge": "0", "above_valence_edge_in_hse06_ev": 2.74, "below_conduction_edge_in_hse06_ev": 2.54}, {"from_charge": "0", "to_charge": "−1", "above_valence_edge_in_hse06_ev": 2.75, "below_conduction_edge_in_hse06_ev": 2.53}, {"from_charge": "−1", "to_charge": "−2", "above_valence_edge_in_hse06_ev": 3.05, "below_conduction_edge_in_hse06_ev": 2.23}, {"from_charge": "−2", "to_charge": "−1", "above_valence_edge_in_hse06_ev": 0.9, "below_conduction_edge_in_hse06_ev": 4.38}, {"from_charge": "−3", "to_charge": "−2", "above_valence_edge_in_hse06_ev": 3.93, "below_conduction_edge_in_hse06_ev": 1.35}], "u_by_charge_in_hse06_ev": {"−2": 3.08}, "states_in_hse06": [{"charge": "+1", "unpaired_electrons": 4, "carriers": "on or beside the defect", "lowest_of_the_charges_tried_at_fermi_levels": "below 1.34 eV", "formation_energy_in_r2scan_ev": 8.67, "correction_included_in_hse06_ev": -0.04, "bonds_of_the_added_Co": "O at 1.80, O at 1.89, O at 1.93, O at 1.94, O at 2.21 Å", "new_bonds_between_anions": ["O16–O51 at 1.44 Å"], "atoms_with_most_spin": [{"atom": "Co108", "spin": 3.17}, {"atom": "O40", "spin": 0.29, "from_the_added_atom_angstrom": 1.8, "bonds": "Co at 1.80, Zr at 2.12, Zr at 2.19 Å"}, {"atom": "O55", "spin": 0.14, "from_the_added_atom_angstrom": 1.9, "bonds": "Co at 1.89, Zr at 2.12, Zr at 2.18, Zr at 2.48 Å"}, {"atom": "O66", "spin": 0.13, "from_the_added_atom_angstrom": 1.9, "bonds": "Co at 1.93, Zr at 2.07, Zr at 2.09 Å"}], "other_minima": [{"uncorrected_energy_over_this_in_hse06_ev": 0.8, "unpaired_electrons": 4, "carriers": "some trapped elsewhere in the film"}, {"uncorrected_energy_over_this_in_hse06_ev": 0.91, "unpaired_electrons": 4}, {"uncorrected_energy_over_this_in_hse06_ev": 1.0, "unpaired_electrons": 2, "carriers": "some trapped elsewhere in the film"}, {"uncorrected_energy_over_this_in_hse06_ev": 1.02, "unpaired_electrons": 2}, {"uncorrected_energy_over_this_in_hse06_ev": 1.22, "unpaired_electrons": 4}, {"uncorrected_energy_over_this_in_hse06_ev": 1.3, "unpaired_electrons": 4}, {"uncorrected_energy_over_this_in_hse06_ev": 1.32, "unpaired_electrons": 2}], "unpaired_electrons_tried_in_either_method": [0, 2, 4], "starts": {"HSE06": 8, "r²SCAN": 19}, "largest_force_ev_per_angstrom": 0.02, "relaxed_positions_of_atoms_that_moved_over_0.15_angstrom": {"O5": [1.37, 9.25, 1.33], "O16": [4.45, 7.84, 0.16], "O23": [7.71, 6.63, 6.57], "O26": [2.41, 5.82, 0.23], "O38": [1.79, 8.06, 8.38], "O40": [6.81, 6.72, 9.2], "O51": [3.74, 8.91, 10.83], "O53": [7.25, 7.22, 0.84], "O65": [3.91, 6.24, 2.45], "Zr73": [6.33, 6.13, 2.28], "Zr79": [9.89, 7.54, 2.58], "Co108": [5.53, 7.97, 9.26]}}, {"charge": "0", "unpaired_electrons": 5, "carriers": "on or beside the defect", "formation_energy_in_r2scan_ev": 8.96, "bonds_of_the_added_Co": "O at 1.90, O at 1.92, O at 1.96, O at 2.08, O at 2.10, O at 2.21 Å", "atoms_with_most_spin": [{"atom": "Co108", "spin": 3.19}, {"atom": "O16", "spin": 0.69, "from_the_added_atom_angstrom": 2.1, "bonds": "Co at 2.10, Zr at 2.19, Zr at 2.33 Å"}, {"atom": "O53", "spin": 0.36, "from_the_added_atom_angstrom": 3.4, "bonds": "Zr at 2.09, Zr at 2.11, Zr at 2.25, Zr at 2.72 Å"}, {"atom": "O40", "spin": 0.2, "from_the_added_atom_angstrom": 1.9, "bonds": "Co at 1.90, Zr at 2.09, Zr at 2.19 Å"}], "other_minima": [{"uncorrected_energy_over_this_in_hse06_ev": 0.38, "unpaired_electrons": 3}, {"uncorrected_energy_over_this_in_hse06_ev": 0.5, "unpaired_electrons": 1}, {"uncorrected_energy_over_this_in_hse06_ev": 0.67, "unpaired_electrons": 3}, {"uncorrected_energy_over_this_in_hse06_ev": 3.24, "unpaired_electrons": 5, "carriers": "some trapped elsewhere in the film"}], "unpaired_electrons_tried_in_either_method": [1, 3, 5], "starts": {"HSE06": 5, "r²SCAN": 23}, "largest_force_ev_per_angstrom": 0.044, "relaxed_positions_of_atoms_that_moved_over_0.15_angstrom": {"O16": [5.69, 7.79, 0.81], "O40": [6.75, 6.7, 9.33], "O51": [3.71, 8.46, 10.53], "O53": [7.64, 7.09, 0.92], "O65": [3.93, 6.26, 2.42], "Zr75": [7.54, 9.09, 0.25], "Zr82": [2.67, 9.75, 9.21], "Co108": [5.35, 7.94, 9.66]}}, {"charge": "−1", "unpaired_electrons": 4, "carriers": "on or beside the defect", "lowest_of_the_charges_tried_at_fermi_levels": "above 1.34 eV and below 1.87 eV", "formation_energy_in_r2scan_ev": 9.72, "correction_included_in_hse06_ev": 0.18, "bonds_of_the_added_Co": "O at 1.92, O at 1.92, O at 1.94, O at 2.04, O at 2.19, O at 2.24 Å", "atoms_with_most_spin": [{"atom": "Co108", "spin": 3.18}, {"atom": "O40", "spin": 0.2, "from_the_added_atom_angstrom": 1.9, "bonds": "Co at 1.92, Zr at 2.12, Zr at 2.21 Å"}, {"atom": "O66", "spin": 0.15, "from_the_added_atom_angstrom": 1.9, "bonds": "Co at 1.94, Zr at 2.07, Zr at 2.08 Å"}, {"atom": "O16", "spin": 0.14, "from_the_added_atom_angstrom": 2.0, "bonds": "Co at 2.04, Zr at 2.11, Zr at 2.37, Zr at 2.81 Å"}], "other_minima": [{"uncorrected_energy_over_this_in_hse06_ev": 0.19, "unpaired_electrons": 2}, {"uncorrected_energy_over_this_in_hse06_ev": 0.3, "unpaired_electrons": 2}, {"uncorrected_energy_over_this_in_hse06_ev": 0.52, "unpaired_electrons": 4}, {"uncorrected_energy_over_this_in_hse06_ev": 0.54, "unpaired_electrons": 0}, {"uncorrected_energy_over_this_in_hse06_ev": 0.58, "unpaired_electrons": 2}], "unpaired_electrons_tried_in_either_method": [0, 2, 4], "starts": {"HSE06": 6, "r²SCAN": 17}, "largest_force_ev_per_angstrom": 0.016, "relaxed_positions_of_atoms_that_moved_over_0.15_angstrom": {"O16": [5.49, 7.92, 0.91], "O40": [6.73, 6.68, 9.46], "O51": [3.56, 8.42, 10.43], "O53": [7.85, 7.18, 1.06], "O65": [3.91, 6.25, 2.44], "O66": [6.23, 9.64, 9.81], "Zr75": [7.47, 9.04, 0.26]}}, {"charge": "−2", "unpaired_electrons": 3, "carriers": "on or beside the defect", "lowest_of_the_charges_tried_at_fermi_levels": "above 1.87 eV and below 4.95 eV", "formation_energy_in_r2scan_ev": 11.24, "correction_included_in_hse06_ev": 0.49, "bonds_of_the_added_Co": "O at 1.98, O at 1.99, O at 2.06, O at 2.09, O at 2.22 Å", "atoms_with_most_spin": [{"atom": "Co108", "spin": 2.73}], "unpaired_electrons_tried_in_either_method": [1, 3], "starts": {"HSE06": 1, "r²SCAN": 12}, "largest_force_ev_per_angstrom": 0.041, "relaxed_positions_of_atoms_that_moved_over_0.15_angstrom": {"O14": [5.29, 4.97, 3.95], "O16": [5.59, 8.27, 1.29], "O20": [6.16, 11.63, 3.82], "O27": [3.15, 10.93, 4.79], "O32": [5.86, 7.65, 3.7], "O51": [3.56, 8.44, 10.45], "O53": [7.82, 7.18, 1.0], "O55": [4.19, 8.75, 8.0], "O60": [7.09, -0.93, 1.64], "O65": [3.97, 6.28, 2.39], "O66": [6.28, 9.68, 9.8], "Zr75": [7.49, 9.08, 0.23], "Zr85": [5.29, 9.76, 2.85], "Co108": [5.29, 7.98, 9.59]}}, {"charge": "−3", "unpaired_electrons": 2, "carriers": "on or beside the defect", "lowest_of_the_charges_tried_at_fermi_levels": "above 4.95 eV", "formation_energy_in_r2scan_ev": 14.99, "correction_included_in_hse06_ev": 1.01, "bonds_of_the_added_Co": "O at 2.02, O at 2.07, O at 2.17, O at 2.19, O at 2.23 Å", "atoms_with_most_spin": [{"atom": "Co108", "spin": 2.01}], "other_minima": [{"uncorrected_energy_over_this_in_hse06_ev": 0.15, "unpaired_electrons": 4, "carriers": "some trapped elsewhere in the film"}], "unpaired_electrons_tried_in_either_method": [0, 2, 4], "starts": {"HSE06": 2, "r²SCAN": 13}, "largest_force_ev_per_angstrom": 0.029, "relaxed_positions_of_atoms_that_moved_over_0.15_angstrom": {"O14": [5.28, 4.96, 3.95], "O16": [5.58, 8.3, 1.37], "O20": [6.16, 11.64, 3.83], "O27": [3.14, 10.94, 4.79], "O32": [5.86, 7.64, 3.73], "O40": [6.82, 6.42, 9.57], "O50": [9.14, 12.55, 2.14], "O51": [3.56, 8.46, 10.45], "O53": [7.79, 7.18, 1.0], "O55": [4.15, 8.76, 7.96], "O60": [7.09, -0.93, 1.64], "O65": [3.98, 6.28, 2.39], "O66": [6.19, 9.78, 9.83], "Zr73": [6.27, 6.4, 2.11], "Zr75": [7.39, 9.07, 0.18], "Zr82": [2.69, 9.73, 9.14], "Zr85": [5.29, 9.76, 2.86], "Zr87": [6.21, 5.6, 7.8], "Co108": [5.43, 7.88, 9.51]}}]}